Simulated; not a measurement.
{"formula": "Dy2O3", "space_group": "C2/m", "property": "large polarons", "method": {"name": "r²SCAN, by Fröhlich's model and Feynman's solution of it, from the band masses, the Born charges and the vibrations at Γ", "program": "our DFT code", "known_error": "In our tests on six simple semiconductors and halides, the electrons' coupling lay within 20% of the value that follows from measurements in five (listed by Devreese, arXiv:cond-mat/0004497) and was half of it in CuCl (whose measured phonon we took from memory), and holes, edges of d or f bands and compounds of Pb, Bi or Po weren't tested; none of those tests used our PAW files with 4f in the core."}, "notes": ["With 4f held in the core, the band edges are those of the other electrons, and the real crystal may have a 4f level between them.", "Masses are in electron masses, at the polar phonons' energy from each band edge, and α is the Fröhlich coupling. The model leaves out short-range forces, which can trap a carrier whatever its α.", "Here k is in the reciprocal vectors of the cell that is given.", "The remaining notes are on the crystal's structure and ground state.", "Dy is calculated as trivalent, with its 4f electrons held in the core, so their moment and levels are left out. Its PAW file is pslibrary's, regenerated with an added f projector that was set by agreement with VASP.", "The gap in r²SCAN is usually too narrow, but the 4f levels that are left out, above all Pr's and Tb's, can really lie inside a wide gap, and make the real one narrower still."], "caution": "The crystal's structure or ground state is in some doubt; see the notes after the results.", "structure": {"cell": {"a": 13.91, "b": 3.486, "c": 8.596, "beta": 100.07}, "sites": [["Dy", "4i", 0.135, 0, 0.487], ["Dy", "4i", 0.1907, 0, 0.1373], ["Dy", "4i", 0.4669, 0, 0.1869], ["O", "2a", 0, 0, 0], ["O", "4i", 0.0287, 0, 0.6564], ["O", "4i", 0.2941, 0, 0.3764], ["O", "4i", 0.3251, 0, 0.0299], ["O", "4i", 0.3721, 0, 0.7175]], "relaxed_in": "r²SCAN", "starting_structure": "a calculated one from the Open Quantum Materials Database"}, "values": {"electron_frohlich_coupling": 3.13, "electron_polaron_binding_meV": 198, "electron_polaron_mass_m_e": 2.2, "hole_frohlich_coupling": 5.21, "hole_polaron_binding_meV": 338, "hole_polaron_mass_m_e": null, "mean_longitudinal_polar_phonon_meV": 60}, "ground_state": {"method": "r²SCAN", "program": "our DFT code", "energy_above_hull_meV_per_atom": 27, "magnetic_order_without_4f_moments": "none"}, "notes_on_the_results": {"notes": ["ε∞ is 4.09 and ε₀ is 21.3, and 1/ε∞ − 1/ε₀, as a mean over directions, is 0.197. The longitudinal polar modes that screen most lie between 40 and 77 meV.", "Electrons, at the zone-boundary point k = (1, 0, 0): the conductivity mass is 1.1, and α uses ⟨√m⟩² = 1.1. Summed over the polar modes, α is 3.13, and with a mean phonon of 61 meV the length √(ħ/2mω) is 7.7 Å. The polaron is bound by 198 meV, and its mass is 2.2.", "Holes, at Γ: the conductivity mass is 3.3, and α uses ⟨√m⟩² = 2.9. Summed over the polar modes, α is 5.21, and with a mean phonon of 60 meV the length √(ħ/2mω) is 4.7 Å. The polaron is bound by 338 meV, and its mass is 22. With the band's anisotropy, the coupling adds to the polaron's mass, to first order, as α = 6.78 would in a round band. By direction and band, the masses run from about 0.93 to 11 or more, so one mass stands for them only roughly. The polaron's mass counts as no value, since at so strong a coupling it rises steeply with any error in α, and the carrier may trap itself. Many carriers would lie further from the edge than the band was followed, so the conductivity mass and the polaron's mass are rough. Another valley at a point near k = (0.77, 0.23, 0.12), 0.07 eV further from the gap, is left out.", "Each band within 0.12 eV of an edge is calculated out to 0.4 Å⁻¹ from it, and interpolated smoothly between the calculated directions. The conductivity mass is from the carriers' mean squared speed in those bands, by Boltzmann's weights. Their kT is set to two fifths of the phonons' energy, so that a parabolic band's current would be carried at that energy.", "For the coupling and the range of masses, a band is taken as a parabola in each direction, which understates α and the polaron's mass where it flattens further out. Where it doesn't reach the phonons' energy, the parabola is fitted where it comes nearest to that, and is rough. In the coupling, a split-off band counts by its Boltzmann factor at 300 K, or is left out if it's over 0.04 eV away and flat in some direction. A polaron's mass is the conductivity mass times the factor that Feynman's whole solution gives for the ellipsoid that best fits its band.", "The remaining notes are on the crystal's structure and ground state.", "The crystal lies 27 meV per atom above another structure of this formula, one from the Materials Project in space group Ia-3."]}, "run_times": {"this_property": ["Our DFT code, r²SCAN DFPT Γ-point phonons, permittivity and Born charges with their ground state (15 atoms, 60 k-points, 80-point k-mesh for the field's response in a reduced basis): 12 min on 16 vCPUs (Intel Xeon).", "Our DFT code, r²SCAN single point with band energies, 3 runs (15 atoms, 60 k-points): from 4 s (bands at 15 k-points) to 9 s (bands at 105 k-points) on 16 vCPUs, summing to 18 s.", "Our DFT code, r²SCAN single point with band energies, 3 runs (15 atoms, 60 k-points): from 12 s (bands at 21 k-points) to 16 s (bands at 41 k-points) on 4 vCPUs (AMD EPYC), summing to 42 s.", "Together these used 3.3 vCPU-hours."]}}